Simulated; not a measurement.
{"fragment": "Al(dmap)I", "formula": "AlC5H12NOI", "abbreviations": {"dmap": "1-dimethylamino-2-propoxide, C5H12NO"}, "face": "θ-CuAl₂(001)", "about": "Part of a network of reactions for the thermal atomic layer deposition of CuAl2 on itself. The slab was cut from the crystal at rev-vdW-DF2's lattice (a = 6.044, c = 4.870 Å), and is 7.1 Å thick, with its lowest 55% of atoms held and Al outermost. In rev-vdW-DF2 it had the lowest surface energy of 29 endings of 9 low-index faces that aren't polar, each in its smallest cell, at chemical potentials midway between those of the film's equilibria with its two neighbouring solids. In rev-vdW-DF2's tests of this slab with Cl, CO and an adatom, a finer k-mesh than the energies' moved an energy of adsorption by up to 0.07 eV (5.8%), a wider cell (where the site was the same) by 0.02 eV (1.8%), and more held layers by 0.10 eV (8.0%), where the percentages are of those energies' mean size. The film is taken to be this form of the crystal, though it may grow in another, or be amorphous.", "method": "Plane-wave PAW DFT. rev-vdW-DF2 made the structures and vibrations, from starts that learned potentials proposed, and r²SCAN+rVV10, optB88-vdW and RPBE are single points on those structures. optB88-vdW is close kin to rev-vdW-DF2, so their agreement shows little, and RPBE has no dispersion, so it binds large fragments too weakly. A star marks what is adsorbed. Each fragment is alone in its cell on a clean face, where a film that grows is crowded and rough. Energies are electronic, with no zero-point energy unless they say so. The slab is Al64Cu24, with its lowest 48 atoms held, in a cell of 1.46 nm² by 27.5 Å, with a dipole correction. Its k-mesh is 3×3 for structures and 3×3 for energies, which are extrapolated from a Gaussian smearing of 0.2 eV. Each energy had a search for lower electronic states. rev-vdW-DF2's also tested for a magnet, and the other methods have spin only where it found one. Free molecules and solids were relaxed in rev-vdW-DF2 too, in cells and meshes of their own, and each method has one cutoff for them and the slab. Atoms count as bonded within 1.22 times the sum of their covalent radii plus 0.1 Å, and hollows of different stacking aren't told apart. Wavenumbers are with the slab held still, so by the reduced mass the stretch of a bond to one of its atoms is too low, by up to about half where that atom is much the lighter.", "search": "The learned potential PET-MAD relaxed 112 starts, which were made by docking it at random sites. It then tried 96 changes to the lowest. Another learned potential relaxed 144 more starts. DFT relaxed 5 of the proposed structures.", "known_errors": ["Against 9 binding energies of H, O and small molecules on Ru, Rh and Ir, derived from measurements, the mean absolute error was 0.33 eV (29% of the mean size) in rev-vdW-DF2, 0.49 (43%) in r²SCAN+rVV10, 0.33 (29%) in optB88-vdW and 0.29 (25%) in RPBE. In rev-vdW-DF2, all of them were too strong. RPBE's error is mostly that of NH₃ and two alkanes, which it binds too weakly or not at all. In rev-vdW-DF2, 7 differences between them of over 0.2 eV (0.61 on average) were 25% off, and 100% had the right sign. So rev-vdW-DF2 missed our pass mark (0.2 eV and 25%, with differences under 50% off and 85% right in sign). Trends between faces are barely tested. No measured case had a halogen, a precursor or a large ligand, or was on Mo or a compound.", "In all 26 whole reactions that were checked against tabulated enthalpies (of metal halides, carbonyls and RuO₄), all four methods put the way from the gaseous precursor to the film too far uphill, by a mean 1.6 to 1.9 eV a molecule (47% to 57% of the mean size). Their spread doesn't show this error, and how it's shared among the steps is unknown.", "A random 75 early fragments were searched again, about three times as hard and from another seed. In rev-vdW-DF2 that found a state over 0.1 eV lower (3% of a mean formation energy) in 6 of them, by at most 0.8 eV. The larger ones among them had had about 50 to 65 starts on PET-MAD, where later ones have 112."], "first_starts_that_became_something_else_on_PET-MAD": {"Al(dmap)* + I*": 7}, "formation_energy_eV": {"reaction": "Al(solid) + 5 CH4(g) + H2O(g) + NH3(g) + HI(g) → Al(dmap)I* + 7 H2(g)", "rev-vdW-DF2": 0.35, "r²SCAN+rVV10": 0.73, "optB88-vdW": -0.04, "RPBE": 2.92, "range": "2.96 eV, 293% of their mean size (0.77 eV without RPBE)", "signs": "differ"}, "in_rev-vdW-DF2": {"bonded": "Al to 3 Al; O to 1 Al", "bonds_to_the_slab_Å": {"Al1–Al(s)": [2.57, 2.9, 2.98], "O8–Al(s)": [1.9]}, "own_bonds_Å": {"C2–C6": 1.52, "Al1–O8": 1.87, "C6–O8": 1.45, "C6–C9": 1.53, "Al1–N12": 2.1, "C9–N12": 1.49, "N12–C13": 1.49, "N12–C17": 1.48, "Al1–I21": 2.61}, "bader_charge_e": -0.66, "bader_charges_e": {"Al1": 1.1, "C2": 0.02, "C6": 0.46, "O8": -1.45, "C9": 0.28, "N12": -1.12, "C13": 0.27, "C17": 0.29, "I21": -0.74}, "work_function_eV": {"clean": 4.06, "with_it": 3.14}, "largest_move_of_a_slab_atom_Å": 0.37, "poses_and_their_eV_above_it_on_the_structures_mesh": [["Al to 3 Al; O to 1 Al", 0.0], ["Al to 3 Al; O to 1 Al", 0.1], ["Al to 4 Al and 1 Cu; O to 1 Al; I to 1 Al", 0.1], ["Al to 2 Al; O to 1 Al", 0.15], ["Al to 3 Al; O to 1 Al; I to 1 Al", 0.16]], "structure_Å": "Al1 0.00 0.00 2.35; C2 3.84 0.15 3.50; H3 4.43 -0.26 4.33; H4 3.51 1.17 3.76; H5 4.51 0.22 2.62; C6 2.65 -0.73 3.20; H7 3.00 -1.73 2.86; O8 1.85 -0.17 2.13; C9 1.72 -0.87 4.41; H10 2.13 -1.58 5.14; H11 1.61 0.12 4.89; N12 0.36 -1.28 3.98; C13 0.37 -2.68 3.47; H14 0.72 -3.37 4.26; H15 1.03 -2.77 2.59; H16 -0.64 -2.96 3.16; C17 -0.60 -1.18 5.09; H18 -0.33 -1.88 5.90; H19 -0.61 -0.15 5.48; H20 -1.61 -1.43 4.72; I21 -0.49 2.25 3.57; Al(s) 1.97 -0.14 0.23; Al(s) -1.20 -1.00 0.30; Al(s) -0.01 1.74 -0.07"}, "run_times": ["a search for a fragment's poses with the learned potential PET-MAD (109 atoms): 743 s on 16 vCPUs (AMD EPYC).", "relaxations with a learned potential, and not DFT (109 atoms): 24 s on one shared H100.", "rev-vdW-DF2 relaxation of a slab, 6 runs (88 to 109 atoms): 45 to 1,103 s each on 16 vCPUs (AMD EPYC, Intel Xeon).", "rev-vdW-DF2 single point on a slab, with a search for lower electronic states, 3 runs (88 to 109 atoms): 40 to 303 s each on 16 vCPUs (AMD EPYC).", "r²SCAN+rVV10 single point on a slab, with a search for lower electronic states, 2 runs (88 to 109 atoms): 124 to 238 s each on 16 vCPUs (AMD EPYC).", "optB88-vdW single point on a slab, with a search for lower electronic states, 2 runs (88 to 109 atoms): 48 to 56 s each on 16 vCPUs (AMD EPYC).", "RPBE single point on a slab, with a search for lower electronic states, 2 runs (88 to 109 atoms): 32 to 125 s each on 16 vCPUs (AMD EPYC, Intel Xeon).", "rev-vdW-DF2 force constants of an adsorbate by finite differences in the DFT code, 4 runs (109 atoms): 764 to 4,954 s each on 16 vCPUs (AMD EPYC, Intel Xeon)."]}